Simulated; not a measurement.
{"conductor": "NiSi (MnP type)", "space_group": "Pnma", "boundary": "(110) twin boundary", "disorientation_deg": 67, "guest": "P in place of Ni", "series": ["The resistance that guests add to the (110) twin boundary of NiSi (MnP type)", "The resistance that P adds to conductors' grain boundaries"], "method": "Landauer transmission at zero bias between two semi-infinite perfect crystals, from plane-wave PAW DFT in our DFT code, in r²SCAN, PBEsol and LAK (the meta-GGA of Lebeda, Aschebrock and Kümmel), all on one structure. The junction's potential comes from a slab of 138 atoms, with about 15 Å or more of each crystal, k-points that span 38 Å or more, a Gaussian smearing of 0.1 eV and no search for lower electronic states. Each crystal's potential comes from a bulk run of its own. The plane waves fade out smoothly around 480 eV in r²SCAN, 360 eV in PBEsol and 570 eV in LAK. The conductance per area, G, is averaged over the electrons' energies at 300 K, with the atoms at rest, and is summed over 954 inequivalent k-points in r²SCAN, which the program refined. With G₁ and G₂ the perfect crystals' ballistic conductances, the specific resistance is 1/G − (1/G₁ + 1/G₂)/2, a formula that takes the arriving electrons' directions to be randomised. 1 fΩ m² is 10⁻¹⁵ Ω m². Those sizes and methods are of the cell with 2.94 guests per nm². The clean boundary has the same cutoffs, in its own repeat.", "structure_found_by": "The clean boundary is flat, ordered and at 0 K. 999 trials on interatomic potentials, ranked by the learned potential PET-MAD, proposed its forms, at the crystal's own composition. r²SCAN relaxed the best in a periodic bicrystal, whose boundaries are about 13 Å apart, and this is the lowest that ended soundly, or the simplest that ties with it. It was then set between two perfect crystals at r²SCAN's lattice, which were held at the offset of that bicrystal's grains, and r²SCAN relaxed the 18 Å between them again, in a slab with about 7 Å or more of each. At 1.47 guests per nm², a learned potential proposed the guest's sites, r²SCAN relaxed 5 of them, and the lowest sound one was taken. Each denser cell starts from that site in a smaller repeat, with no new search, so it needn't be the lowest form at its coverage, and whether it would form wasn't calculated. Every cell was relaxed as a bicrystal with guests at one of its two boundaries, whose grains could part and slide, and then between perfect crystals as the clean one was. The guests are an ordered array, and not a random one. The dilute guest had no moment over 0.1 μB, so no cell has spin.", "tests": "On 15 ordered grain boundaries in 11 conductors, 25 Å of each crystal in the slab changed the resistance by at most 0.5%. Relaxing a region about 10 Å thicker around each of those boundaries changed its resistance by at most 2%. As a second code, SIESTA with TBtrans repeated 200 of our smaller ordered boundaries in PBEsol, on the same structures and by the same formula. Of those, 95 had a guest, and 183 were drawn at random. It gave no result on 2 more. Our DFT code's whole resistance differed from SIESTA's by a median 1.3%, and by at most 20%. In seven null tests, in which the guest was the host's own atom in a shaken supercell, the resistance came within 1.5% of the clean boundary's, and our margin for a real change is twice that. Without the refined run, what the guests add in the main method moved by a median 0.2% of the clean boundary's resistance, and by at most 3%, in 51 cells of 19 cases. A null test at copper's coherent twin was then 3.6% off, so without that run the margin is 7% at a boundary that reflects under a tenth.", "lab_check": "We found no usable measurement of what a known amount of an impurity adds to a boundary's resistance. On elemental metals' clean boundaries this method missed its lab check, as in earlier studies, since real polycrystals resisted up to several times as much.", "the_dilute_site": {"about": "In r²SCAN, PBEsol and RPBE, on r²SCAN's structures, scaled to each method's lattice, at a fixed length and at 0 K. A negative energy favours the boundary over the guest's lowest such site in the bulk. In 20 tests, twice the area moved such an energy by about 0.04 eV on average (3 to 6% of the mean size), and by 0.2 eV at most. The lab check above isn't of these energies.", "sort": "in place of Ni", "distance_from_the_boundary's_plane_A": 2.9}, "by_coverage": [{"guests_per_nm2": 1.47, "guests'_spacing_along_their_rows_and_between_those_A": [8.3, 8.2], "doubts": ["Some of these results are doubtful; see the notes after them."], "results": {"r²SCAN": {"specific_resistance_fOhm_m2": 1.66, "conductance_per_fOhm_m2": 0.3016, "perfect_crystal's_ballistic_conductance_per_fOhm_m2": 0.605, "percent_of_channels_reflected": 50.2, "program's_estimate_of_the_k_sum's_error_in_the_conductance_percent": 0.8}, "PBEsol": {"specific_resistance_fOhm_m2": 1.61, "conductance_per_fOhm_m2": 0.31, "perfect_crystal's_ballistic_conductance_per_fOhm_m2": 0.617, "percent_of_channels_reflected": 49.8, "program's_estimate_of_the_k_sum's_error_in_the_conductance_percent": 0.8}, "LAK": {"specific_resistance_fOhm_m2": 1.72, "conductance_per_fOhm_m2": 0.2953, "perfect_crystal's_ballistic_conductance_per_fOhm_m2": 0.599, "percent_of_channels_reflected": 50.7, "program's_estimate_of_the_k_sum's_error_in_the_conductance_percent": 0.8}}, "clean_boundary's_specific_resistance_fOhm_m2": {"r²SCAN": 1.17, "PBEsol": 1.15, "LAK": 1.19}, "added_resistance_fOhm_m2": {"r²SCAN": 0.49, "PBEsol": 0.46, "LAK": 0.53}, "added_as_percent_of_the_clean": {"r²SCAN": 42, "PBEsol": 40, "LAK": 45}, "agreement": "All 3 methods with a value have it raise the resistance, by 40% to 45%.", "in_r²SCAN": {"guest's_neighbours_within_1.25_times_its_shortest_bonds_A": {"Si": [2.27, 2.28, 2.38, 2.44, 2.54, 2.64], "Ni": [2.28, 2.63]}, "widening_over_the_clean_boundary_A": 0.09, "grains'_slide_from_the_start_A": 0.12, "largest_change_in_a_distance_under_3.5_A_from_the_start_A": 0.04, "guest's_Bader_charge_e": -1.38}, "notes_on_the_results": {"doubts": ["In r²SCAN and PBEsol and LAK this cell or the clean one lacks the second, refined self-consistent run, so their difference is less sure."]}}, {"guests_per_nm2": 2.94, "guests'_spacing_along_their_rows_and_between_those_A": [5.6, 6.1], "doubts": ["Some of these results are doubtful; see the notes after them."], "results": {"r²SCAN": {"specific_resistance_fOhm_m2": 2.35, "conductance_per_fOhm_m2": 0.2496, "perfect_crystal's_ballistic_conductance_per_fOhm_m2": 0.605, "percent_of_channels_reflected": 58.8, "program's_estimate_of_the_k_sum's_error_in_the_conductance_percent": 0.7}, "PBEsol": {"specific_resistance_fOhm_m2": 2.22, "conductance_per_fOhm_m2": 0.2605, "perfect_crystal's_ballistic_conductance_per_fOhm_m2": 0.617, "percent_of_channels_reflected": 57.7, "program's_estimate_of_the_k_sum's_error_in_the_conductance_percent": 0.7}, "LAK": {"specific_resistance_fOhm_m2": 2.47, "conductance_per_fOhm_m2": 0.2418, "perfect_crystal's_ballistic_conductance_per_fOhm_m2": 0.6, "percent_of_channels_reflected": 59.7, "program's_estimate_of_the_k_sum's_error_in_the_conductance_percent": 0.7}}, "clean_boundary's_specific_resistance_fOhm_m2": {"r²SCAN": 1.17, "PBEsol": 1.15, "LAK": 1.19}, "added_resistance_fOhm_m2": {"r²SCAN": 1.18, "PBEsol": 1.07, "LAK": 1.28}, "added_as_percent_of_the_clean": {"r²SCAN": 101, "PBEsol": 93, "LAK": 108}, "agreement": "All 3 methods with a value have it raise the resistance, by 93% to 108%.", "in_r²SCAN": {"guest's_neighbours_within_1.25_times_its_shortest_bonds_A": {"Ni": [2.28, 2.51], "Si": [2.29, 2.29, 2.33, 2.44, 2.56, 2.76]}, "widening_over_the_clean_boundary_A": 0.14, "grains'_slide_from_the_start_A": 0.32, "largest_change_in_a_distance_under_3.5_A_from_the_start_A": 0.26, "guest's_Bader_charge_e": -1.38}, "notes_on_the_results": {"doubts": ["In r²SCAN and PBEsol and LAK this cell or the clean one lacks the second, refined self-consistent run, so their difference is less sure."]}}], "the_boundary": {"about": "In r²SCAN, for the clean boundary in the periodic bicrystal. A bond joins unlike atoms within 2.94 Å. An atom is disturbed if its neighbours lie, as a root mean square, over a tenth of the shortest bond from their places in either grain.", "lattice_constants_A": [5.111, 3.345, 5.569], "energy_J_m2": 0.647, "excess_volume_A3_per_A2": -0.05, "repeat's_area_A2": 34.0, "the_boundary's_plane_is": "a glide plane", "disturbed_atoms_per_nm2": 35.3, "net_bonds_missing_per_nm2": 0.0, "shortest_distances_A": {"bicrystal": {"Ni–Ni": 2.6, "Ni–Si": 2.25, "Si–Si": 2.5}, "bulk": {"Ni–Ni": 2.64, "Ni–Si": 2.26, "Si–Si": 2.65}}}, "structure_at_2.94_guests_per_nm2": {"guest's_place_among_the_atoms_between_counted_from_0": 17, "repeat_in_the_plane_A": [[5.5689, 0.0, 0.0], [0.0, 6.1081, 0.0]], "lower_crystal": {"fills_the_heights_below_A": 3.449, "vectors_A": [[5.5689, 0.0, 0.0], [0.0, 6.1081, 0.0], [0.0, -1.8314, 2.7987]], "atoms_A": [["Ni", 8.019, 5.117, 5.569], ["Ni", 5.235, 6.274, 8.325], ["Ni", 5.915, 8.412, 9.724], ["Ni", 8.7, 7.255, 6.969], ["Si", 4.647, 5.849, 6.048], ["Si", 7.432, 5.542, 7.846], ["Si", 9.288, 7.681, 9.245], ["Si", 6.503, 7.987, 7.448]]}, "atoms_between_A": [["Si", 3.718, 5.244, 3.663], ["Ni", 0.344, 5.964, 4.134], ["Ni", 3.14, 2.991, 4.166], ["Si", 0.95, 3.721, 4.643], ["Si", 1.875, 1.265, 5.031], ["Ni", 5.231, 2.003, 5.493], ["Ni", 2.45, 5.134, 5.6], ["Si", 4.652, 5.86, 6.074], ["Si", 3.743, 3.405, 6.434], ["Ni", 0.358, 4.143, 6.922], ["Ni", 3.105, 1.128, 7.001], ["Si", 0.927, 1.895, 7.38], ["Si", 1.866, 5.499, 7.922], ["Ni", 2.473, 3.273, 8.307], ["Ni", 5.267, 0.16, 8.432], ["Si", 4.609, 3.999, 8.799], ["Si", 3.241, 1.289, 9.308], ["P", 5.414, 2.05, 9.693], ["Ni", 3.051, 5.155, 9.925], ["Si", 0.844, 5.699, 10.446], ["Si", 1.817, 3.181, 10.58], ["Ni", 5.237, 3.956, 11.321], ["Ni", 2.412, 1.012, 11.434], ["Si", 4.507, 1.756, 11.771], ["Si", 3.786, 5.458, 12.231], ["Ni", 3.103, 3.289, 12.61], ["Ni", 0.329, 0.233, 12.665], ["Si", 0.983, 2.482, 12.994], ["Si", 1.799, 4.887, 13.611], ["Ni", 5.208, 4.195, 13.973], ["Ni", 2.469, 0.983, 13.994], ["Si", 4.633, 0.334, 14.585], ["Si", 3.699, 2.739, 14.876], ["Ni", 0.358, 2.052, 15.358], ["Ni", 3.13, 5.016, 15.513], ["Si", 0.917, 4.278, 15.919], ["Si", 1.864, 0.651, 16.278], ["Ni", 5.242, 5.999, 16.812], ["Ni", 2.458, 2.879, 16.842], ["Si", 4.651, 2.155, 17.281], ["Si", 3.732, 4.58, 17.742], ["Ni", 0.356, 3.855, 18.186], ["Ni", 3.139, 0.736, 18.212], ["Si", 0.95, 0.006, 18.717], ["Si", 1.877, 2.45, 19.107], ["Ni", 5.245, 1.721, 19.571], ["Ni", 2.459, 4.715, 19.645], ["Si", 4.662, 3.975, 20.118], ["Si", 3.733, 0.319, 20.505], ["Ni", 0.358, 5.696, 20.995], ["Ni", 3.14, 2.565, 21.029], ["Si", 0.942, 1.84, 21.502]], "upper_crystal": {"fills_the_heights_above_A": 21.708, "vectors_A": [[-5.5689, 0.0, 0.0], [0.0, -6.1081, 0.0], [0.0, 1.8314, 2.7987]], "atoms_A": [["Ni", 3.136, 5.01, 15.432], ["Ni", 5.921, 3.853, 18.188], ["Ni", 5.24, 1.714, 19.587], ["Ni", 2.456, 2.871, 16.832], ["Si", 6.509, 4.278, 15.911], ["Si", 3.724, 4.584, 17.709], ["Si", 1.868, 2.446, 19.109], ["Si", 4.653, 2.139, 17.311]]}}, "run_times": ["r²SCAN relaxation between two leads, in our DFT code (92 atoms): 12 s on one H200.", "r²SCAN relaxation of a bicrystal and its third vector, in our DFT code (144 atoms): 98 s on 32 vCPUs (AMD EPYC).", "r²SCAN relaxation of a bicrystal and its third vector, in our DFT code (144 atoms): 18 s on one H200.", "r²SCAN relaxation between two leads, in our DFT code, 2 runs (92 to 184 atoms): 109 to 382 s each on 32 vCPUs (AMD EPYC, Intel Xeon).", "r²SCAN transmission in our DFT code (276 atoms): 304 s on one H100.", "PBEsol transmission in our DFT code (276 atoms): 228 s on one H100.", "LAK transmission in our DFT code (276 atoms): 533 s on one H100.", "r²SCAN transmission in our DFT code, 2 runs (138 atoms): 1,160 to 1,313 s each on 32 vCPUs (AMD EPYC).", "PBEsol transmission in our DFT code, 2 runs (138 atoms): 1,694 to 1,944 s each on 32 vCPUs (AMD EPYC, Intel Xeon).", "LAK transmission in our DFT code, 2 runs (138 atoms): 3,037 to 4,557 s each on 32 vCPUs (Intel Xeon).", "r²SCAN relaxation of a bicrystal and its third vector, in our DFT code, 2 runs (72 atoms): 42 to 97 s each on 16 vCPUs (AMD EPYC)."]}